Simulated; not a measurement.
{"formula": "SiP2O7", "space_group": "P6_3/m", "property": "point defect", "of": {"defect": "N on O's site", "site": ["O", "2c", "1/3", "2/3", 0.25]}, "method": {"name": "HSE06 supercell at one k-point, with the atoms held where r²SCAN left them after a search in PBEsol, and corrected for its size", "program": "VASP 6.6.1, with our DFT code for the band gap and the permittivities, and pydefect 0.10.1 for the correction"}, "notes": ["Charges from +1 to −1 were calculated, in a supercell of 80 atoms whose images lie 9.4 Å apart. There, at one mean-value k-point, away from Γ, VASP relaxed eleven defect structures with PBEsol, and then, with r²SCAN, the best at each charge that the defect held. A relaxation stops, often at its first step in the second functional, once it is predicted to gain under 4 meV more in the first or 8 meV in the second, and that gain is counted. One that runs out of steps may have up to 50 meV left. The size correction (after Kumagai and Oba) uses a static permittivity of 5.6 to 6.1 by axis. Of two sites it is on the one that is lowest at a charge of −1, by 1.23 eV in PBEsol. Its other charges were started only there, and on another site its levels may differ.", "Each charge's spin was chosen at a k-point that splits degenerate levels, and in PBEsol unless another came close there, so a higher one may be the true one. Only the nearest neighbours are listed, so longer bonds may be left out.", "The remaining notes are on the crystal's structure and ground state.", "A real form can lie above another if it is made at high pressure or temperature. DFT can also misrank two forms, as r²SCAN puts rutile above anatase, and hcp Co above bcc.", "The gap in r²SCAN is typically 20 to 30% too narrow, by our tests."], "caution": "Some of these results are doubtful; see the notes after them.", "values": {"host_band_gap_eV": 8.19, "stable_charges": [1, 0, -1], "transition_levels": [{"charges": "+1/0", "above_valence_band_eV": 0.71, "below_conduction_band_eV": 7.48}, {"charges": "0/-1", "above_valence_band_eV": 2.43, "below_conduction_band_eV": 5.76}]}, "structure": {"cell": {"a": 4.718, "c": 12.032}, "sites": [["Si", "2b", 0, 0, 0], ["P", "4f", "1/3", "2/3", 0.12], ["O", "2c", "1/3", "2/3", 0.25], ["O", "12i", 0.0637, 0.3298, 0.086]], "relaxed_in": "r²SCAN", "starting_structure": "a measured one from the Crystallography Open Database"}, "ground_state": {"method": "r²SCAN", "program": "our DFT code", "energy_above_hull_meV_per_atom": 6, "magnetic_order": "none"}, "notes_on_the_results": {"notes": ["VASP then ran HSE06 on three of the defect's structures and on the perfect cell, with the atoms held. Those are the states that were stable in r²SCAN or might become so, and the hybrid hasn't tested any other charge. The valence-band top is the perfect cell's highest level, moved by r²SCAN's step from its k-point to the true top, and the gap of 8.2 eV is HSE06's by our DFT code.", "As the Fermi level rises through the gap, the defect's charge goes from +1 to 0, then −1. (+1/0) lies 0.71 eV above the valence-band top and 7.48 eV below the conduction-band bottom. (0/−1) lies 2.43 eV above the valence-band top and 5.76 eV below the conduction-band bottom.", "Counting from the valence-band top, the study from r²SCAN's energies, in the same gap, has (+1/0) at 1.03 eV; (0/−1) at 2.55 eV.", "At a charge of −1, it has 2 P at 1.54 Å, where O had 2 P at 1.56 Å. At a charge of 0, with one unpaired electron and 69% of the atoms' spin on one N, it has 2 P at 1.61 Å, where O had 2 P at 1.56 Å, and lies 0.3 Å off the site. At a charge of +1, with two unpaired electrons and 58% of the atoms' spin on one N, it has 2 P at 1.64 Å, where O had 2 P at 1.56 Å.", "At a charge of +1, HSE06 leaves a force of 1.9 eV/Å, net of any in the perfect cell, on an atom, so that state might gain up to some tenths of an eV by relaxing.", "HSE06 often makes so wide a gap too narrow, by a few tenths of an eV or, in the widest, by over 2 eV, so levels may lie further from one edge or both than is given, and one just inside the true gap may be missed.", "The remaining notes are on the crystal's structure and ground state.", "The crystal's relaxation began in space group P6_3 with 20 atoms in the primitive cell, and ended within 0.03 Å of the higher symmetry of space group P6_3/m.", "The crystal lies 6 meV per atom above another structure of this formula, a measured one (COD 8103663) in space group P2_1/c."], "on_the_method": {"known_error": "Only two deep acceptors' levels were checked, which were 0.06 and 0.13 eV deeper than measured."}}, "run_times": {"this_property": ["Our DFT code, r²SCAN single point (20 atoms, 50 k-points): 8 s on 4 vCPUs (AMD EPYC).", "Our DFT code, HSE06 single point with band energies (20 atoms, 32 k-points, bands at 1 k-point): 27 s on 16 vCPUs (AMD EPYC).", "Our DFT code, r²SCAN single point with band energies (20 atoms, 108 k-points, bands at 4 k-points): 10 s on 4 vCPUs (AMD EPYC).", "Our DFT code, r²SCAN DFPT Γ-point phonons, permittivity and Born charges with their ground state (20 atoms, 50 k-points, further k-points of its own for the field's response): 24 s on 16 vCPUs (AMD EPYC).", "pydefect, finite-size charge corrections, 12 runs: 2 to 3 s each on 4 vCPUs, summing to 30 s.", "Its runs, timed or not, include those on the perfect crystal, and the semilocal search for the defect's structures."]}}